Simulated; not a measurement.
{"formula": "CsNiI3", "space_group": "P6_3/mmc", "property": "magnetic ordering temperature, exchange couplings and magnons", "method": {"name": "r²SCAN+U+rVV10 (U = 2.4 eV on Ni) fit to collinear orders' energies, with a classical Monte Carlo", "program": "The DFT code and UppASD 6.0.2", "known_error": "On oxides and fluorides with a U it was mostly too low, and came within a quarter of the measured ordering temperature for 7 of 9 in our first test but only 1 of 11 in a second, where it gave 0.1 to 2 times the measured one, and it was far too high for a ferromagnetic iodide."}, "notes": ["These values belong to the calculated collinear order, which may well not be the real one, and another order would have others.", "The couplings are from the energies of collinear orders, with the relaxed crystal held. 10 runs were made, in cells of up to 20 atoms. The k-meshes have 18 to 36 points.", "The Curie–Weiss temperature is much rougher than an ordering temperature, and can have the wrong sign where couplings compete.", "A coupling's neighbours are the number of such pairs that an atom of its first site has, on average.", "With the same couplings, quantum spins S would have mean-field and Curie–Weiss temperatures (S + 1)/S times as large as these classical ones.", "With a U the couplings and magnons may still be too strong. Classical spins order too low, which can hide that in the temperature.", "The values leave out spin–orbit coupling.", "The remaining notes are on the crystal's structure and ground state.", "In our tests on five chlorides and bromides, the gap in r²SCAN with a U was up to 1.5 eV too narrow.", "With spin–orbit coupling a gap in r²SCAN+U+rVV10 is usually too narrow, so it needn't be nearer the real one than the gap without.", "r²SCAN+U+rVV10 can choose the wrong magnetic order, or give one to a crystal that really has none."], "caution": "Some of these results are doubtful; see the notes after them.", "structure": {"cell": {"a": 7.987, "c": 6.699}, "sites": [["Cs", "2c", "1/3", "2/3", 0.25], ["Ni", "2a", 0, 0, 0], ["I", "6h", 0.84, 0.68, 0.25]], "relaxed_in": "r²SCAN+U+rVV10 (U = 2.4 eV on Ni)", "starting_structure": "a measured one from the Crystallography Open Database"}, "values": {"neel_temperature_K": null, "mean_field_temperature_K": null, "curie_weiss_temperature_K": -63, "model_keeps_the_order": null, "magnon_bandwidth_meV": null, "mean_spins_with_what_they_induce_μB": {"Ni": 2.0}, "chief_couplings": [{"pair": "Ni–Ni", "distance_Å": 3.35, "neighbours": 2, "spins": "opposed", "J_meV": -4.3}, {"pair": "Ni–Ni", "distance_Å": 7.99, "neighbours": 6, "spins": "67% opposed", "J_meV": -1.28}]}, "measured": ["Measured: Curie-Weiss temperature -250 K (Curie-Weiss fit above 190 K, magnetic susceptibility)."], "ground_state": {"method": "r²SCAN+U+rVV10", "program": "dft", "energy_above_hull_meV_per_atom": 0, "magnetic_order": "antiferromagnetic"}, "notes_on_the_results": {"notes": ["They are fitted to E = −Σ J e·e over pairs of unit vectors, so a positive J favours parallel spins. There are 3 couplings, out to 8.0 Å, which take in those of longer bonds. Of the couplings, 1 is too small to tell from none, and taken as none. The fit misses the energies by 0.59 meV per spin, where those energies span 14 meV per spin. So large a misfit could hide weak couplings that matter, so the results are rough.", "All of one atom's couplings add up to: Ni +11.2 meV. In such a sum each counts as positive where it favours this order. In the model, parallel spins lie 14 meV per spin above this order, with the structure held.", "Cooled in UppASD, the model ends in a spiral or canted state, 0.64 meV per spin below this order. That gain is 10.2% of the cooled state's energy. In that state the Ni–Ni pairs at 7.99 Å that are parallel in this order have a mean cosine of −0.50, and the Ni–Ni pairs at 7.99 Å that are opposed in this order have a mean cosine of −0.50. The gain is under twice what the fit misses its own energies by, so it doesn't show which state is really lower.", "In a classical Monte Carlo (UppASD) the cooled state orders at 25 K, against 48 K in mean field. Since that state isn't the collinear order that was calculated, neither of its temperatures is given as a value.", "The remaining notes are on the crystal's structure and ground state.", "The ground state's band edges weren't searched for again with spin–orbit coupling, so its gap with that may be too wide."]}, "run_times": {"this_property": ["r²SCAN+U+rVV10 single point, 5 runs (20 atoms, spin-polarised): from 12 s (18 k-points) to 28 s (3×3×3 k-mesh) on 16 vCPUs (AMD EPYC), summing to 98 s.", "r²SCAN+U+rVV10 single point, 5 runs (spin-polarised): from 16 s (10 atoms, 36 k-points) to 37 s (20 atoms, 18 k-points) on 4 vCPUs (AMD EPYC), summing to 2.2 min.", "UppASD, classical Heisenberg Monte Carlo temperature scan with the model's ground state (4 spins and 16 couplings per cell, supercells of some thousands of spins): 32 s on 16 vCPUs (AMD EPYC).", "Together these used 44 vCPU-minutes."]}}